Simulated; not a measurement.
{"material": "amorphous Nb₀.₉Si₀.₁O₂.₄₅ on monolayer MoSe₂", "family": "amorphous insulators on monolayer channels", "design": {"channel": "MoSe2", "host": "Nb", "guest": "Si", "share": 0.1, "nitrogen": 0}, "what": "one periodic stack of amorphous Nb₀.₉Si₀.₁O₂.₄₅ and monolayer MoSe₂, with two interfaces", "formula": "Mo12Nb30H8O85Se24Si3", "method": "A stack is periodic, with one perfect trigonal prismatic sheet of 12 formula units between the two faces of a film of the insulator. The film was melted and quenched alone by the learned potential PET-MAD, with every mass set to 25 u, and four hydrogens on each face, which extra anions balance (two H₂O in an oxide). Restraints kept it within 21 Å, the anions apart, and each hydrogen on an anion near its face. That potential, with D3's dispersion, laid the sheet on the film and set the stack's height. Then r²SCAN+rVV10 relaxed its atoms for up to about eight steps at Γ, and r²SCAN at one other k-point lined up the sheet and the film's middle by the potentials at their atoms. The insulator's edges are medians over 6 cells of the glass alone, which PET-MAD quenched and r²SCAN relaxed. They are from PBE0 with 1/ε∞ of exact exchange, in one snapshot of PET-MAD's zero-point and 300 K vibrations. The sheet is cut from the 2H crystal, as r²SCAN+rVV10 relaxes that. Its edges are the free sheet's in HSE06, each moved as spin–orbit coupling moves r²SCAN's. The code is our DFT code, but for the crystal, the spin–orbit shifts and the glass's ε∞, which are VASP's.", "check_against_measurements": {"summary": "This method failed its check, against 20 barriers for holes by photoemission on MoS₂ and WS₂ of one or more layers. A change of insulator was 1.31 eV off (root mean square), where 0.5 was allowed and predicting no change gives 1.28. The values were 1.0 eV off, and the worst, one each of TiO₂ and ZnO, 2.5 eV. Three changes of channel on silica were 0.95 eV off, against 0.57. Six conduction edges by internal photoemission were from 0.4 eV too low to 1.4 eV too high. These figures are from before hydrogen was tethered to the anions in the melt. The channel's gap, which the barrier for electrons subtracts, is unchecked, as are the density, the permittivity and the bonds.", "properties": {}}, "caveats": ["The barriers rest on the dipoles of the film's faces, which the potential and the assumed amount of hydrogen set, and the standard errors leave that out. The potential feels no long-range field, and nothing keeps a film unpolarised. So a stack's barriers are for the film's middle, between faces whose own can differ by 2 eV. An insulator that is grown on a sheet may meet it quite differently, and its screening of the sheet's gap isn't included.", "A stack has a gap if r²SCAN gives it over 0.3 eV at its one k-point. The others are averaged in, and the mean is unsound if they are the majority.", "By our own rule, a cell is partly crystallised if its cations' strongest Bragg peak is over half a perfect crystal's. Glassy ones have 0.15 to 0.4 of it, and some lie between.", "The hybrid's gaps of these glasses can miss those of real films by about 2 eV either way. Silica's is 9.9 eV against a measured 8.9 (Afanas'ev and Stesmans, 2000).", "The quick quench leaves defects in some films, such as molecules of water, or silicon with under four anions."], "this_stack": {"electron_barrier_ev": -0.629, "hole_barrier_ev": 4.051, "r2scan_gap_at_one_k_point_ev": 0.623}, "mean_of_all_stacks": {"electron_barrier_ev": -0.085, "hole_barrier_ev": 3.506, "percent_with_a_gap": 100.0}, "partly_crystallised": false, "strongest_bragg_peak_of_the_cations": 0.225, "closest_pair_across_without_hydrogen": {"atoms": "Se–O", "angstrom": 2.87}, "hydrogens_on_no_anion": 0, "oxygens_with_two_or_more_hydrogens": 1, "silicons_with_under_four_anions": 0, "quench_ps": 14.7, "structure_from_learned_potential": {"lattice_angstrom": [[11.46, 0.0, 0.0], [-5.73, 9.924, 0.0], [0.0, 0.0, 24.533]], "sites_fractional": [["Mo", 0.1554, 0.6477, 0.06], ["Se", 0.8222, 0.3145, 0.9934], ["Se", 0.8226, 0.3129, 0.1287], ["Mo", 0.3223, 0.9813, 0.0598], ["Se", 0.9878, 0.6458, 0.9928], ["Se", 0.9896, 0.6495, 0.1274], ["Mo", 0.1557, 0.1472, 0.0602], ["Se", 0.8215, 0.8133, 0.9916], ["Se", 0.8215, 0.8143, 0.1267], ["Mo", 0.3216, 0.4803, 0.0601], ["Se", 0.9897, 0.1485, 0.9923], ["Se", 0.9871, 0.1461, 0.1262], ["Mo", 0.4891, 0.8147, 0.0595], ["Se", 0.1553, 0.4807, 0.9923], ["Se", 0.1554, 0.4817, 0.1277], ["Mo", 0.4884, 0.3138, 0.0611], ["Se", 0.1558, 0.9813, 0.9921], ["Se", 0.1549, 0.9799, 0.1275], ["Mo", 0.6555, 0.6477, 0.06], ["Se", 0.322, 0.3133, 0.9933], ["Se", 0.3212, 0.3142, 0.1282], ["Mo", 0.8211, 0.9802, 0.0591], ["Se", 0.4883, 0.6467, 0.9925], ["Se", 0.4888, 0.6482, 0.1272], ["Mo", 0.656, 0.148, 0.0604], ["Se", 0.3219, 0.8144, 0.9922], ["Se", 0.3231, 0.815, 0.1267], ["Mo", 0.8242, 0.4801, 0.0618], ["Se", 0.4895, 0.1492, 0.9928], ["Se", 0.4885, 0.147, 0.128], ["Mo", 0.9885, 0.8142, 0.0595], ["Se", 0.6595, 0.48, 0.9958], ["Se", 0.6557, 0.482, 0.1285], ["Mo", 0.9885, 0.3146, 0.0602], ["Se", 0.655, 0.982, 0.9919], ["Se", 0.6554, 0.9803, 0.127], ["Nb", 0.5596, 0.2717, 0.5594], ["O", 0.9095, 0.4338, 0.4495], ["O", 0.4581, 0.7485, 0.5472], ["O", 0.4892, 0.9395, 0.6639], ["Nb", 0.5661, 0.9644, 0.807], ["O", 0.6293, 0.3385, 0.4823], ["Nb", 0.1763, 0.8798, 0.6115], ["Nb", 0.9912, 0.2504, 0.6751], ["O", 0.9266, 0.8976, 0.248], ["O", 0.1699, 0.5599, 0.4199], ["Si", 0.4811, 0.0759, 0.6687], ["O", 0.7868, 0.618, 0.8693], ["Nb", 0.8292, 0.1352, 0.5591], ["O", 0.4371, 0.8383, 0.4549], ["O", 0.7463, 0.1301, 0.3919], ["O", 0.1056, 0.9076, 0.548], ["Nb", 0.746, 0.258, 0.4553], ["O", 0.8442, 0.4642, 0.6588], ["O", 0.5459, 0.8973, 0.338], ["O", 0.1176, 0.7656, 0.4429], ["O", 0.2996, 0.8338, 0.5709], ["O", 0.3573, 0.0682, 0.3589], ["O", 0.6238, 0.4418, 0.7049], ["O", 0.0568, 0.1203, 0.4447], ["O", 0.1209, 0.4916, 0.307], ["O", 0.8287, 0.7273, 0.6138], ["O", 0.5606, 0.5608, 0.8022], ["O", 0.1553, 0.2214, 0.6424], ["O", 0.4454, 0.3109, 0.4091], ["O", 0.6398, 0.995, 0.5611], ["O", 0.6771, 0.5529, 0.4184], ["O", 0.6722, 0.3296, 0.8764], ["O", 0.3234, 0.6725, 0.6528], ["O", 0.0199, 0.2973, 0.3788], ["O", 0.3199, 0.0169, 0.6591], ["Nb", 0.2034, 0.4408, 0.3855], ["O", 0.1351, 0.7135, 0.2341], ["O", 0.7666, 0.3646, 0.7782], ["O", 0.1856, 0.1768, 0.5343], ["O", 0.2953, 0.1343, 0.8616], ["O", 0.4478, 0.6016, 0.7327], ["O", 0.3674, 0.5501, 0.3435], ["O", 0.1016, 0.4111, 0.6958], ["O", 0.4279, 0.3348, 0.5185], ["O", 0.9573, 0.2826, 0.5977], ["O", 0.8464, 0.0444, 0.6334], ["O", 0.9061, 0.013, 0.5388], ["O", 0.0726, 0.9254, 0.3515], ["Nb", 0.8579, 0.5859, 0.601], ["O", 0.9126, 0.8333, 0.4608], ["O", 0.5083, 0.4605, 0.9061], ["O", 0.6813, 0.4541, 0.582], ["O", 0.2599, 0.3897, 0.4488], ["O", 0.3908, 0.7218, 0.2652], ["O", 0.0683, 0.9548, 0.6523], ["O", 0.0589, 0.7083, 0.6304], ["Nb", 0.8109, 0.8672, 0.6546], ["Nb", 0.4522, 0.6535, 0.8126], ["O", 0.6516, 0.6905, 0.5101], ["Nb", 0.4807, 0.7831, 0.6966], ["O", 0.3058, 0.5453, 0.8458], ["O", 0.58, 0.7375, 0.3959], ["Nb", 0.1994, 0.9185, 0.3906], ["Nb", 0.2889, 0.2454, 0.468], ["O", 0.9016, 0.0176, 0.3461], ["O", 0.0997, 0.7461, 0.8649], ["O", 0.2249, 0.1059, 0.2726], ["Nb", 0.719, 0.7303, 0.4469], ["O", 0.4018, 0.7741, 0.7698], ["Nb", 0.2155, 0.6842, 0.2866], ["O", 0.4258, 0.007, 0.8157], ["O", 0.7072, 0.1359, 0.8318], ["Nb", 0.4763, 0.4358, 0.7325], ["Nb", 0.3008, 0.6342, 0.5781], ["Nb", 0.3477, 0.2165, 0.3265], ["O", 0.849, 0.8618, 0.7216], ["Nb", 0.4745, 0.9314, 0.5261], ["Nb", 0.0497, 0.5959, 0.4757], ["O", 0.8202, 0.2324, 0.7009], ["O", 0.4987, 0.3267, 0.7985], ["O", 0.9198, 0.3722, 0.8622], ["O", 0.0226, 0.1377, 0.7308], ["O", 0.5556, 0.8264, 0.853], ["O", 0.618, 0.7778, 0.6564], ["O", 0.2283, 0.2607, 0.3547], ["O", 0.9313, 0.6059, 0.5302], ["Nb", 0.3594, 0.1304, 0.7992], ["Nb", 0.1438, 0.0882, 0.7077], ["O", 0.4975, 0.3511, 0.2881], ["Nb", 0.0308, 0.9895, 0.5026], ["O", 0.7541, 0.9354, 0.4411], ["O", 0.1469, 0.5768, 0.5315], ["O", 0.2972, 0.4703, 0.5674], ["Nb", 0.3102, 0.3249, 0.6003], ["Nb", 0.5125, 0.7187, 0.3205], ["O", 0.4502, 0.0818, 0.5406], ["O", 0.0287, 0.1859, 0.2575], ["O", 0.6441, 0.7049, 0.2808], ["Nb", 0.9136, 0.1231, 0.4056], ["O", 0.234, 0.7961, 0.3449], ["O", 0.5346, 0.1565, 0.7266], ["Si", 0.7676, 0.2982, 0.838], ["O", 0.7354, 0.2482, 0.5378], ["O", 0.4173, 0.2439, 0.6083], ["O", 0.2277, 0.05, 0.4511], ["O", 0.4054, 0.4348, 0.6586], ["O", 0.5887, 0.0669, 0.4642], ["Nb", 0.598, 0.9347, 0.4125], ["O", 0.6025, 0.2003, 0.6323], ["O", 0.6358, 0.9404, 0.7441], ["O", 0.6833, 0.3217, 0.3913], ["Nb", 0.6168, 0.4627, 0.8568], ["Si", 0.6067, 0.3898, 0.4218], ["O", 0.3203, 0.2446, 0.7325], ["Nb", 0.0295, 0.0324, 0.2893], ["Nb", 0.7218, 0.3206, 0.704], ["O", 0.1857, 0.003, 0.7633], ["O", 0.8757, 0.1889, 0.482], ["H", 0.7356, 0.7647, 0.2668], ["H", 0.0457, 0.4122, 0.2916], ["H", 0.5415, 0.446, 0.2804], ["H", 0.998, 0.1838, 0.2206], ["H", 0.1601, 0.8309, 0.8478], ["H", 0.99, 0.3708, 0.8413], ["H", 0.8813, 0.6569, 0.86], ["H", 0.1372, 0.6892, 0.8568]]}, "structure_after_r2scan": {"lattice_angstrom": [[11.46, 0.0, 0.0], [-5.73, 9.924, 0.0], [0.0, 0.0, 24.533]], "sites_fractional": [["Mo", 0.1256, 0.5974, 0.0672], ["Se", 0.7918, 0.2637, 0.0002], ["Se", 0.7926, 0.2626, 0.1361], ["Mo", 0.2922, 0.9306, 0.067], ["Se", 0.9577, 0.5958, 0.9998], ["Se", 0.9595, 0.5976, 0.1353], ["Mo", 0.1261, 0.0966, 0.0677], ["Se", 0.7916, 0.7631, 0.9996], ["Se", 0.7916, 0.7631, 0.135], ["Mo", 0.2922, 0.4302, 0.0675], ["Se", 0.9591, 0.0971, 0.9998], ["Se", 0.9575, 0.0961, 0.1339], ["Mo", 0.4594, 0.7641, 0.0671], ["Se", 0.1256, 0.4304, 0.9995], ["Se", 0.1259, 0.4315, 0.1353], ["Mo", 0.4584, 0.2634, 0.0682], ["Se", 0.1252, 0.9303, 0.9993], ["Se", 0.1261, 0.9296, 0.1352], ["Mo", 0.6254, 0.597, 0.0677], ["Se", 0.2919, 0.2628, 0.0001], ["Se", 0.2917, 0.2639, 0.1357], ["Mo", 0.7909, 0.9293, 0.0673], ["Se", 0.4591, 0.5975, 0.9998], ["Se", 0.4586, 0.5973, 0.1353], ["Mo", 0.6255, 0.097, 0.0679], ["Se", 0.2924, 0.7638, 0.999], ["Se", 0.2938, 0.7645, 0.1339], ["Mo", 0.7934, 0.4298, 0.0688], ["Se", 0.4595, 0.0982, 0.9997], ["Se", 0.4579, 0.096, 0.1355], ["Mo", 0.9587, 0.7636, 0.0674], ["Se", 0.6283, 0.4299, 0.0021], ["Se", 0.6253, 0.4306, 0.1363], ["Mo", 0.9588, 0.2644, 0.0674], ["Se", 0.6256, 0.9313, 0.9994], ["Se", 0.625, 0.9295, 0.1354], ["Nb", 0.5716, 0.292, 0.5573], ["O", 0.925, 0.4514, 0.4466], ["O", 0.4799, 0.7676, 0.5424], ["O", 0.5294, 0.9622, 0.6603], ["Nb", 0.5656, 0.9728, 0.8082], ["O", 0.6463, 0.3599, 0.4796], ["Nb", 0.196, 0.9024, 0.6082], ["Nb", 0.0087, 0.2862, 0.6731], ["O", 0.9457, 0.9215, 0.2445], ["O", 0.184, 0.5742, 0.4171], ["Si", 0.5073, 0.0906, 0.6653], ["O", 0.7574, 0.6106, 0.8764], ["Nb", 0.8444, 0.1577, 0.5545], ["O", 0.4512, 0.8576, 0.4511], ["O", 0.7608, 0.1467, 0.388], ["O", 0.1274, 0.9265, 0.5424], ["Nb", 0.7603, 0.2776, 0.4519], ["O", 0.8517, 0.4948, 0.6611], ["O", 0.5547, 0.9178, 0.3345], ["O", 0.1326, 0.7825, 0.4428], ["O", 0.3204, 0.8521, 0.566], ["O", 0.3717, 0.0838, 0.3579], ["O", 0.6211, 0.45, 0.707], ["O", 0.0679, 0.1353, 0.443], ["O", 0.1369, 0.5041, 0.3041], ["O", 0.8511, 0.7565, 0.6081], ["O", 0.5363, 0.553, 0.8067], ["O", 0.1541, 0.2359, 0.6412], ["O", 0.4573, 0.3241, 0.4068], ["O", 0.6563, 0.015, 0.5573], ["O", 0.6876, 0.5688, 0.4133], ["O", 0.6569, 0.3246, 0.8767], ["O", 0.3532, 0.6992, 0.6489], ["O", 0.0348, 0.3129, 0.376], ["O", 0.3466, 0.0224, 0.6549], ["Nb", 0.2194, 0.4574, 0.3813], ["O", 0.13, 0.7262, 0.2372], ["O", 0.7692, 0.3733, 0.7801], ["O", 0.1996, 0.1972, 0.5334], ["O", 0.2827, 0.1317, 0.8586], ["O", 0.4609, 0.6187, 0.7314], ["O", 0.3822, 0.5717, 0.3404], ["O", 0.1205, 0.4508, 0.6878], ["O", 0.4456, 0.3513, 0.5157], ["O", 0.9711, 0.304, 0.5933], ["O", 0.857, 0.0655, 0.6298], ["O", 0.9222, 0.0298, 0.5376], ["O", 0.0901, 0.9452, 0.35], ["Nb", 0.8739, 0.6077, 0.5998], ["O", 0.9224, 0.848, 0.4588], ["O", 0.4759, 0.433, 0.9096], ["O", 0.6978, 0.4741, 0.5796], ["O", 0.2743, 0.4046, 0.4456], ["O", 0.3974, 0.7419, 0.2624], ["O", 0.1013, 0.9887, 0.6431], ["O", 0.0773, 0.7314, 0.6276], ["Nb", 0.8373, 0.8979, 0.6482], ["Nb", 0.4433, 0.6608, 0.8117], ["O", 0.6584, 0.704, 0.5037], ["Nb", 0.5051, 0.8024, 0.6972], ["O", 0.2869, 0.5537, 0.837], ["O", 0.5952, 0.7611, 0.3904], ["Nb", 0.2157, 0.9356, 0.3888], ["Nb", 0.3039, 0.2628, 0.4671], ["O", 0.9163, 0.0319, 0.3439], ["O", 0.037, 0.7181, 0.86], ["O", 0.244, 0.1233, 0.2712], ["Nb", 0.729, 0.7463, 0.4412], ["O", 0.4084, 0.79, 0.7647], ["Nb", 0.2201, 0.6973, 0.2851], ["O", 0.4254, 0.0154, 0.8109], ["O", 0.7067, 0.1428, 0.8323], ["Nb", 0.4705, 0.4394, 0.7339], ["Nb", 0.3242, 0.6567, 0.575], ["Nb", 0.3632, 0.2342, 0.3244], ["O", 0.919, 0.9289, 0.7126], ["Nb", 0.4905, 0.9493, 0.5222], ["Nb", 0.0674, 0.6124, 0.4739], ["O", 0.8353, 0.2629, 0.6969], ["O", 0.4917, 0.3249, 0.797], ["O", 0.9107, 0.3812, 0.8676], ["O", 0.0351, 0.1837, 0.7316], ["O", 0.5409, 0.8305, 0.8542], ["O", 0.6532, 0.7947, 0.6632], ["O", 0.2435, 0.2818, 0.3505], ["O", 0.9482, 0.6174, 0.5302], ["Nb", 0.3496, 0.1317, 0.7969], ["Nb", 0.1271, 0.0953, 0.7083], ["O", 0.5155, 0.3712, 0.2894], ["Nb", 0.0431, 0.0023, 0.4994], ["O", 0.767, 0.9536, 0.4382], ["O", 0.1681, 0.5954, 0.5287], ["O", 0.3167, 0.4886, 0.5671], ["Nb", 0.3123, 0.3357, 0.6], ["Nb", 0.5234, 0.7411, 0.3145], ["O", 0.4702, 0.1042, 0.5376], ["O", 0.0471, 0.2073, 0.2568], ["O", 0.6585, 0.7366, 0.2746], ["Nb", 0.9276, 0.1392, 0.4021], ["O", 0.2434, 0.808, 0.345], ["O", 0.5538, 0.1689, 0.7238], ["Si", 0.762, 0.3038, 0.8408], ["O", 0.7516, 0.2685, 0.5344], ["O", 0.4256, 0.2615, 0.6062], ["O", 0.2398, 0.0686, 0.4501], ["O", 0.402, 0.44, 0.6613], ["O", 0.6033, 0.0868, 0.4605], ["Nb", 0.6127, 0.955, 0.408], ["O", 0.6178, 0.2235, 0.6294], ["O", 0.6481, 0.9475, 0.7482], ["O", 0.6958, 0.3378, 0.3885], ["Nb", 0.5929, 0.4522, 0.8615], ["Si", 0.619, 0.4066, 0.4187], ["O", 0.3095, 0.2471, 0.7324], ["Nb", 0.0477, 0.0529, 0.2866], ["Nb", 0.7294, 0.3421, 0.7056], ["O", 0.1755, 0.0067, 0.7592], ["O", 0.89, 0.2069, 0.4783], ["H", 0.7497, 0.7945, 0.2603], ["H", 0.0653, 0.4247, 0.2867], ["H", 0.5452, 0.4097, 0.2536], ["H", 0.0059, 0.197, 0.2211], ["H", 0.0976, 0.7927, 0.8372], ["H", 0.9806, 0.3647, 0.8551], ["H", 0.8532, 0.6497, 0.8678], ["H", 0.0759, 0.6606, 0.8623]]}, "definitions": "The barrier for holes is the channel's valence edge less the insulator's, and that for electrons is the insulator's conduction edge less the channel's. By our own rule, the glass's valence edge passes over one filled level for every 20 anions, which in oxides usually puts it 0.2 to 0.7 eV under the highest, and with nitrogen can put it further. Its conduction edge passes over up to as many empty levels that are spread over fewer than ten atoms.", "run_times": ["r²SCAN and HSE06 on the channel in our DFT code, 2 runs (3 to 12 atoms): 10 to 58 s each on 16 vCPUs (AMD EPYC).", "melt, quench and vibrations of the glass with PET-MAD, 6 runs (100 atoms): 766 to 1,734 s each on 4 vCPUs (AMD EPYC, Intel Xeon).", "r²SCAN relaxation of the glass in our DFT code, 6 runs (100 atoms): 225 to 1,044 s each on 16 vCPUs (AMD EPYC, Intel Xeon).", "levels of the glass in our DFT code, once with HSE06 and twice with dielectric-dependent PBE0, 6 runs (100 atoms): 267 to 774 s each on 16 vCPUs (AMD EPYC, Intel Xeon).", "melt and quench of the film with PET-MAD, 16 runs (126 atoms): 2,004 to 3,536 s each on 4 vCPUs (AMD EPYC).", "relaxation of the sheet on the film with PET-MAD and D3, 16 runs (162 atoms): 391 to 1,200 s each on 4 vCPUs (AMD EPYC).", "r²SCAN+rVV10 relaxation of the stack in our DFT code, 16 runs (162 atoms): 89 to 270 s each on 16 vCPUs (AMD EPYC, Intel Xeon)."]}